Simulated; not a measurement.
{"formula": "NpOs2", "space_group": "Fd-3m", "property": "optical response and colour of a metal", "method": {"name": "r²SCAN", "program": "dft", "known_error": "In our tests on 21 metals, its reflectance near 633 nm missed the measured one by 4 percentage points in the median, but by 19 to 28 in copper, TiN and AuAl₂, and in an earlier test by 38 in VN."}, "notes": ["The spectrum is that of independent particles, without local fields or spin–orbit coupling. The free electrons' damping isn't calculated, but taken as 0.1 eV. The transitions between bands are smeared by 0.1 eV, and their lifetimes, which would smooth peaks and dips, are left out.", "A reflectance is a flat surface's at normal incidence, and the colour is that of its mirror reflection in daylight. They and ε are means over polarisations. The film is free-standing and has that mean ε, and the sunlight is AM1.5G. The sphere is far smaller than the wavelength, and a value for a range is a mean over photon energy.", "These are the figures of the magnetic order that is given, and can change much with that order. The plasma energy and colour can be far off if the moments are false. Correlation, which makes the electrons of a narrow f band heavier, is left out, so the real plasma energies are probably lower. r²SCAN misplaces the f levels of Np, so the transitions from or to them are unreliable.", "The lowest plasmon is taken as the first energy at which ε₁ rises through zero with an ε₂ under 2, or under 5 if that zero is sharp. The strongest peak of energy loss can lie far higher. Over 8 eV ε₁ often grazes zero, so the plasmon can be many eV wide, and another zero could have counted. Its energy hasn't been tested against measurement.", "The remaining notes are on the crystal's structure and ground state.", "A real form can lie above another if it is made at high pressure or temperature. DFT can also misrank two forms, as r²SCAN puts rutile above anatase, and hcp Co above bcc.", "A partly filled 5f shell has several states in r²SCAN, and a calculation can end in one that is up to 0.1 eV per atom above the lowest, with another gap and another ranking of the magnetic orders. In our tests, r²SCAN's volumes for metals with moments on uranium, plutonium or americium ran from 6% too small to 15% too large.", "The ground state's moments on neptunium are the spins alone, without the orbital moments that spin–orbit coupling brings. The real moments on neptunium, and their order, may be quite different, and in many such metals they vanish.", "DFT can miss strong correlation in the 5f bands of neptunium, so the real states at the Fermi level may be quite different.", "r²SCAN can give a metal moments that are too large, or that the real one lacks, and can choose the wrong order."], "caution": "The crystal's structure or ground state is in some doubt; see the notes after the results.", "structure": {"origin_choice": 2, "cell": {"a": 7.554}, "sites": [["Np", "8a", 0.125, 0.125, 0.125], ["Os", "16d", 0.5, 0.5, 0.5]], "relaxed_in": "r²SCAN", "starting_structure": "a measured one from the Crystallography Open Database"}, "values": {"unscreened_plasma_energy_of_free_electrons_eV": 3.27, "lowest_plasmon_eV": 16.03, "interband_onset_eV": null, "reflectance_percent": {"450 nm": 59, "550 nm": 63, "633 nm": 66, "650 nm": 66}, "permittivity_at_633_nm": {"ε1": -7.4, "ε2": 34}, "interband_ε2": {"0.5 eV": 104, "0.75 eV": 78, "1 eV": 60, "1.25 eV": 53, "1.5 eV": 65, "2 eV": 34, "3 eV": 22, "5 eV": 12}, "plasmonic_quality_−ε1/ε2_at_633_nm": 0.22, "colour_CIELAB": {"L*": 83, "a*": 2, "b*": 4, "C*": 4}, "sunlight_absorbed_by_an_opaque_piece_percent": 34, "daylight_through_a_10_nm_film_percent": 15, "absorption_of_a_small_sphere_in_water_um2_per_um3": {"400 to 700 nm": 10, "700 to 1350 nm": 2.5}, "mean_interband_ε2_from_800_to_2500_nm": 67}, "ground_state": {"method": "r²SCAN", "program": "dft", "energy_above_hull_meV_per_atom": 14, "magnetic_order": "ferromagnetic"}, "notes_on_the_results": {"notes": ["The mean ε₁ first rises through zero at 0.52 eV, but with an ε₂ of 108 that is too damped to count as a plasmon. The lowest zero that is sharp, or has little loss, is the plasmon at 16.03 eV.", "The mean ε₂ of the transitions between bands is already over 1 at 0.3 eV, the lowest energy that is looked at, so no onset is given. A clear window, in which it stays under 1 just above the plasmon, is looked for only where the plasmon lies under 5 eV.", "The absorption of a small sphere of it in water has no strong, clear peak between 0.5 and 5 eV, but rises to 46 μm² per μm³ by 5 eV. The sphere's plasmon needs ε₁ near −3.5 and a small ε₂.", "The remaining notes are on the crystal's structure and ground state.", "The crystal lies 14 meV per atom above another structure of this formula, one built by analogy with a form of CeOs₂, in space group P6_3/mmc."]}, "run_times": {"this_property": ["r²SCAN single point with independent-particle optics (6 atoms, 9×9×9 k-mesh, 77 empty bands, spin-polarised): 5.7 min on 4 vCPUs (AMD EPYC)."]}}